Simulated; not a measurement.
{"material": "amorphous SiO₂/largely crystalline HfO₂ with an oxide layer of 50% Nb and 50% Sc", "family": "dipole layers between amorphous silica and largely crystalline hafnia", "design": {"dopant": "Sc", "codopant": "Nb", "share": 50}, "added_cations_1e14_per_cm2": {"Nb": 3.63, "Sc": 3.63}, "method": "Learned potentials made this structure. NEP89 quenched the two films, and PET-MAD relaxed them, and then, with every mass set to 25 u, melted the middle of the stack at 5000 K, held it at 3200 K for 4.5 ps, cooled it to 1400 K in 9 ps and then to 100 K, and relaxed it. r²SCAN at 500 eV (PAW, Γ point, dipole correction) then relaxed it for up to 12 steps, towards 0.12 eV/Å. Atoms tagged 0 stayed where the potentials put them, and those tagged 2 moved as one body. The undoped stacks' and crystalline oxides' values were calculated beforehand in the DFT code, with the same PAW files. A threshold shift is the vacuum step of a blank, which is the same stack with a layer of HfO₂, less this stack's.", "check_against_measurements": "This method missed its check: for six elements, differences between mean shifts were 0.32 V off, where 0.25 was allowed and predicting no change gives 0.44. That supports a large change's direction, and not its size. The other quantities are unchecked. No measured shift was compared for Nb. Measured with Sc alone, in other stacks: −0.05 V for a whole film of its oxide, with fixed charge taken out (Adachi et al., ECS Transactions 11(4), 157, 2007).", "limits": "There is no silicon channel, gate metal or fixed charge, and the layer was put at the interface by hand. The potentials have no explicit long-range electrostatics. PET-MAD's energies favour large dipoles more than r²SCAN's do, so it probably exaggerates differences between layers. The slab's free faces can set its gap. The melt's height is fixed by an assumed volume for each oxide, which the added thickness mostly repeats.", "note": "This is one small glass. Its step scatters from glass to glass by 0.6 to 1.2 V, depending on the layer, so only the mean of many is a prediction. A state's shares are as the DFT code divides it among the atoms, and another division would give other shares.", "zero_of_the_shifts": "The blank only adds HfO₂ to HfO₂, which should shift nothing, yet its vacuum step lies 0.26 ± 0.05 V from that of the stack with no layer, for an unknown cause. So the zero of these shifts is unsure by about that much, and those from the blank were mostly more negative than the measured ones. This layer's mean shift is negative from the blank and positive from the stack with no layer, so the calculation doesn't show which way it moves a threshold.", "threshold_shift_of_all_cells_V": {"mean": -0.1, "standard_error": 0.065, "cells": 128, "mean_from_the_stack_with_no_layer": 0.164}, "r2SCAN": {"vacuum_step_hafnia_less_silica_eV": -1.517, "slab_gap_eV": 3.457, "highest_filled_state_shares": {"O": 0.96, "Si": 0.0, "Hf": 0.04, "Nb": 0.0, "Sc": 0.0}, "lowest_empty_state_shares": {"O": 0.32, "Si": 0.0, "Hf": 0.05, "Nb": 0.6, "Sc": 0.02}, "threshold_shift_V": 0.24, "largest_force_left_eV_per_angstrom": 0.649, "dopants": {"Nb": {"effective_coordination_number": 5.29, "oxygen_bond_angstrom": 1.96, "share_of_its_oxygens_on_Si": 0.27, "share_of_its_oxygens_on_Hf": 0.68}, "Sc": {"effective_coordination_number": 5.18, "oxygen_bond_angstrom": 2.113, "share_of_its_oxygens_on_Si": 0.2, "share_of_its_oxygens_on_Hf": 0.67}}, "Si_O_Si_bridges": 43, "oxygens_on_one_Si": 10, "O_O_bonds": 0}, "structure_from_the_learned_potentials": {"cell_angstrom": [10.5, 10.5, 29.0], "elements": "O O O O O O Si O Si Si Si O O O O O Si Si Si O O O O O O Si Si Si O O O Si O O O O Si O O O O Si O O O O Si Si O O Si Si O O Si O O O O O Si Si Si Si O O O Si O O O Si O O Hf O O Hf Hf Hf O O O Hf O O O O Hf O O O Hf O O Hf O O O O Hf O Hf O O Hf O O O O O O Hf Hf Hf O Hf Hf O O O Hf Hf O Hf O O O Hf O Hf O O O O O O O O Hf Hf O O Hf O O Nb Nb O O O O Sc Sc O Sc O O Nb O Nb O O O O O O Sc", "tags": "010001100100101110101101100111011110100001101111011100001100000110101010222211121121122122122121222111221222211122111111122211121211212121222211111111111111111111111111", "positions_angstrom": [[2.609, 7.785, 8.194], [5.109, 4.889, 18.222], [5.663, 5.964, 8.411], [4.306, 8.141, 6.246], [8.296, 1.01, 6.082], [3.077, 6.988, 12.944], [8.922, 9.802, 11.841], [8.242, 5.737, 7.406], [5.286, 4.387, 8.345], [10.388, 4.562, 11.604], [10.488, 8.053, 6.36], [6.395, 3.799, 7.336], [2.298, 3.583, 9.649], [2.153, 3.563, 5.626], [5.242, 3.846, 9.907], [0.991, 9.102, 9.794], [1.505, 4.296, 15.643], [8.825, 5.439, 5.92], [1.248, 7.661, 9.013], [3.838, 4.085, 7.683], [3.855, 1.456, 8.865], [0.358, 5.173, 16.451], [0.274, 1.742, 5.916], [7.095, 6.722, 12.509], [5.374, 0.588, 13.331], [6.728, 1.001, 6.413], [0.624, 3.317, 6.16], [5.745, 10.195, 12.015], [7.734, 6.818, 9.774], [9.455, 0.09, 10.525], [6.477, 1.127, 8.041], [5.226, 0.573, 8.974], [3.391, 7.431, 20.183], [4.761, 8.907, 12.181], [5.586, 0.362, 10.537], [6.797, 8.0, 7.43], [1.012, 4.408, 9.125], [1.538, 8.068, 5.842], [9.853, 0.628, 8.11], [2.889, 5.972, 6.171], [6.051, 10.086, 5.989], [2.622, 5.441, 12.826], [1.405, 1.132, 9.883], [4.785, 4.361, 5.266], [3.63, 2.221, 11.309], [1.218, 6.038, 9.334], [2.761, 2.054, 9.924], [0.199, 0.079, 9.493], [9.567, 6.902, 5.622], [10.278, 4.032, 10.088], [4.104, 8.128, 13.489], [8.232, 6.846, 11.353], [9.976, 4.324, 5.59], [4.895, 9.647, 8.31], [7.15, 6.618, 8.223], [6.222, 2.207, 5.429], [9.198, 5.604, 11.768], [3.883, 4.64, 12.204], [7.487, 4.775, 5.157], [0.604, 3.731, 7.714], [3.409, 4.463, 6.149], [5.507, 8.925, 6.992], [6.265, 3.812, 5.715], [4.754, 3.46, 11.462], [3.208, 9.153, 14.419], [0.049, 7.833, 8.012], [1.302, 5.286, 11.897], [2.859, 7.511, 6.61], [10.346, 3.172, 12.48], [9.984, 9.557, 6.011], [9.116, 8.214, 11.578], [9.77, 0.587, 6.503], [8.796, 3.641, 21.829], [1.803, 8.892, 21.836], [7.047, 10.305, 22.314], [3.547, 1.246, 23.843], [10.383, 4.838, 20.002], [3.516, 0.866, 18.379], [1.786, 3.412, 19.734], [5.298, 2.393, 23.417], [0.106, 9.688, 15.967], [7.009, 4.777, 20.135], [3.552, 8.937, 23.794], [0.019, 0.965, 18.53], [2.948, 4.002, 16.376], [1.8, 6.17, 22.026], [7.049, 6.496, 23.839], [3.631, 4.826, 20.223], [7.048, 5.055, 22.313], [1.799, 3.642, 21.832], [5.676, 5.276, 15.764], [5.301, 3.639, 21.83], [3.548, 10.305, 22.318], [7.152, 7.551, 19.444], [8.798, 8.89, 21.833], [8.688, 9.05, 16.25], [0.05, 6.496, 23.841], [5.297, 0.918, 22.029], [7.049, 1.247, 23.839], [9.181, 2.413, 17.733], [0.055, 6.126, 18.336], [3.57, 2.301, 19.929], [8.797, 2.393, 23.414], [3.55, 3.688, 23.788], [3.541, 10.007, 20.078], [1.801, 7.641, 23.419], [1.799, 0.92, 22.028], [0.048, 1.248, 23.841], [3.55, 6.494, 23.839], [1.722, 2.095, 18.191], [0.055, 10.085, 20.163], [1.693, 10.073, 18.227], [0.048, 10.306, 22.317], [3.549, 5.055, 22.313], [8.838, 8.776, 19.654], [0.115, 7.508, 19.932], [5.35, 3.409, 19.706], [6.782, 6.242, 17.99], [7.053, 2.306, 19.443], [4.954, 7.396, 18.195], [5.362, 10.35, 18.276], [5.299, 7.642, 23.415], [1.799, 2.392, 23.417], [0.048, 8.938, 23.792], [5.434, 8.918, 19.666], [7.426, 0.051, 16.018], [8.579, 5.002, 17.954], [8.798, 0.917, 22.026], [1.736, 8.709, 19.746], [5.297, 8.89, 21.83], [8.919, 3.7, 16.033], [7.1, 9.914, 20.259], [5.299, 6.167, 22.024], [10.437, 2.308, 20.002], [7.046, 8.938, 23.789], [2.024, 7.468, 17.949], [7.049, 3.689, 23.791], [3.194, 0.394, 16.363], [0.046, 3.689, 23.788], [0.048, 5.057, 22.314], [8.799, 7.642, 23.418], [8.799, 6.169, 22.027], [8.794, 10.253, 18.216], [8.693, 3.55, 19.6], [5.326, 7.514, 14.345], [1.724, 1.286, 13.824], [10.447, 1.766, 13.691], [7.122, 6.758, 14.485], [6.914, 2.943, 16.222], [9.743, 0.114, 13.025], [4.949, 2.356, 17.803], [4.688, 2.512, 14.864], [6.99, 1.137, 17.602], [6.566, 2.136, 14.052], [7.35, 10.004, 12.146], [1.951, 9.258, 16.3], [8.403, 8.091, 14.454], [0.427, 3.051, 15.325], [4.905, 3.718, 16.302], [2.052, 4.945, 14.265], [3.496, 6.232, 18.802], [6.015, 3.085, 12.4], [8.179, 5.198, 14.906], [8.697, 2.271, 14.505], [1.897, 5.066, 18.543], [7.189, 7.414, 16.479], [9.376, 7.74, 17.814], [3.566, 0.742, 14.444]]}, "structure_after_r2SCAN": {"cell_angstrom": [10.5, 10.5, 29.0], "elements": "O O O O O O Si O Si Si Si O O O O O Si Si Si O O O O O O Si Si Si O O O Si O O O O Si O O O O Si O O O O Si Si O O Si Si O O Si O O O O O Si Si Si Si O O O Si O O O Si O O Hf O O Hf Hf Hf O O O Hf O O O O Hf O O O Hf O O Hf O O O O Hf O Hf O O Hf O O O O O O Hf Hf Hf O Hf Hf O O O Hf Hf O Hf O O O Hf O Hf O O O O O O O O Hf Hf O O Hf O O Nb Nb O O O O Sc Sc O Sc O O Nb O Nb O O O O O O Sc", "tags": "010001100100101110101101100111011110100001101111011100001100000110101010222211121121122122122121222111221222211122111111122211121211212121222211111111111111111111111111", "positions_angstrom": [[2.609, 7.785, 8.194], [4.678, 5.137, 17.78], [5.663, 5.964, 8.411], [4.306, 8.141, 6.246], [8.296, 1.01, 6.082], [2.799, 7.183, 12.392], [8.747, 9.703, 11.73], [8.242, 5.737, 7.406], [5.286, 4.387, 8.345], [10.176, 4.418, 11.522], [10.488, 8.053, 6.36], [6.395, 3.799, 7.336], [2.207, 3.581, 9.678], [2.153, 3.563, 5.626], [5.162, 3.836, 9.882], [0.994, 9.098, 9.798], [1.262, 4.594, 15.317], [8.825, 5.439, 5.92], [1.247, 7.661, 9.015], [3.838, 4.085, 7.683], [3.751, 1.464, 8.828], [0.03, 5.467, 16.02], [0.274, 1.742, 5.916], [6.882, 6.828, 12.294], [5.319, 0.618, 13.146], [6.728, 1.001, 6.413], [0.624, 3.317, 6.16], [5.622, 10.257, 11.806], [7.766, 6.804, 9.729], [9.378, -0.015, 10.462], [6.477, 1.127, 8.041], [5.161, 0.627, 8.896], [2.986, 7.751, 19.736], [4.457, 9.123, 11.795], [5.561, 0.615, 10.444], [6.797, 8.0, 7.43], [0.937, 4.422, 9.129], [1.538, 8.068, 5.842], [9.853, 0.628, 8.11], [2.889, 5.972, 6.171], [6.051, 10.086, 5.989], [2.424, 5.605, 12.556], [1.337, 1.118, 9.924], [4.785, 4.361, 5.266], [3.514, 2.24, 11.353], [1.209, 6.041, 9.324], [2.674, 2.053, 9.919], [0.162, 0.048, 9.49], [9.567, 6.902, 5.622], [10.094, 4.066, 9.949], [3.758, 8.332, 13.059], [8.181, 6.79, 11.309], [9.976, 4.324, 5.59], [4.895, 9.647, 8.31], [7.15, 6.618, 8.223], [6.222, 2.207, 5.429], [9.001, 5.48, 11.824], [3.723, 4.74, 12.089], [7.487, 4.775, 5.157], [0.604, 3.731, 7.714], [3.409, 4.463, 6.149], [5.507, 8.925, 6.992], [6.265, 3.812, 5.715], [4.637, 3.539, 11.422], [2.87, 9.377, 13.967], [0.049, 7.833, 8.012], [1.107, 5.142, 11.765], [2.859, 7.511, 6.61], [10.163, 2.994, 12.317], [9.984, 9.557, 6.011], [9.103, 8.126, 11.559], [9.77, 0.587, 6.503], [8.362, 3.968, 21.321], [1.369, 9.219, 21.328], [6.612, 10.633, 21.806], [3.112, 1.573, 23.335], [9.967, 5.162, 19.558], [3.111, 1.156, 17.902], [1.339, 3.658, 19.263], [4.864, 2.72, 22.909], [-0.482, 10.842, 15.585], [6.584, 5.125, 19.611], [3.118, 9.264, 23.286], [-0.395, 1.246, 17.938], [2.681, 4.241, 16.054], [1.366, 6.497, 21.518], [6.615, 6.824, 23.331], [3.208, 5.125, 19.755], [6.614, 5.383, 21.805], [1.365, 3.97, 21.324], [5.49, 5.67, 15.54], [4.867, 3.966, 21.322], [3.114, 10.632, 21.81], [6.791, 7.898, 18.91], [8.364, 9.217, 21.325], [8.188, 9.49, 15.812], [-0.384, 6.824, 23.333], [4.863, 1.246, 21.521], [6.615, 1.574, 23.331], [8.816, 2.789, 17.293], [-0.313, 6.503, 17.88], [3.164, 2.589, 19.434], [8.363, 2.721, 22.906], [3.116, 4.015, 23.28], [3.078, 10.319, 19.557], [1.366, 7.968, 22.911], [1.365, 1.247, 21.52], [-0.386, 1.575, 23.333], [3.116, 6.822, 23.331], [1.33, 2.338, 17.699], [-0.329, 10.415, 19.59], [1.317, 10.307, 17.579], [-0.386, 10.634, 21.809], [3.115, 5.383, 21.805], [8.412, 9.114, 19.166], [-0.369, 7.84, 19.483], [4.938, 3.71, 19.252], [6.337, 6.503, 17.492], [6.665, 2.638, 19.009], [4.545, 7.641, 17.755], [4.956, 10.617, 17.796], [4.865, 7.969, 22.907], [1.364, 2.72, 22.909], [-0.386, 9.265, 23.284], [5.022, 9.182, 19.169], [6.952, 0.506, 15.5], [8.225, 5.384, 17.486], [8.364, 1.244, 21.518], [1.315, 9.02, 19.204], [4.863, 9.218, 21.322], [8.748, 4.084, 15.662], [6.666, 10.242, 19.766], [4.865, 6.495, 21.516], [10.021, 2.598, 19.477], [6.612, 9.266, 23.281], [1.568, 7.627, 17.619], [6.614, 4.017, 23.283], [2.971, 0.801, 15.831], [-0.388, 4.016, 23.28], [-0.386, 5.384, 21.806], [8.365, 7.969, 22.91], [8.365, 6.496, 21.519], [8.265, 10.609, 17.737], [8.322, 3.893, 19.125], [4.948, 7.694, 13.943], [1.382, 1.12, 13.731], [10.116, 1.69, 13.733], [6.774, 7.037, 14.213], [6.57, 3.278, 15.9], [9.35, 0.13, 12.948], [4.598, 2.626, 17.358], [4.403, 2.767, 14.497], [6.548, 1.442, 17.267], [6.428, 2.194, 13.988], [7.146, 9.773, 11.823], [1.497, 10.074, 15.479], [8.085, 8.405, 14.118], [0.253, 3.335, 14.977], [4.644, 4.006, 15.91], [1.902, 5.435, 14.087], [3.046, 6.514, 18.371], [5.892, 3.195, 12.345], [7.892, 5.553, 14.61], [8.45, 2.567, 14.309], [1.456, 5.287, 18.106], [6.796, 7.884, 16.13], [9.196, 8.239, 17.222], [3.431, 1.049, 13.868]]}, "run_times": ["melt and quench of 2 cells with the learned potential PET-MAD, 64 runs (168 atoms): 2,104 to 5,550 s each on 4 vCPUs (AMD EPYC, Intel Xeon).", "r²SCAN relaxation, 128 runs (168 atoms): 101 to 1,248 s each on 16 vCPUs (AMD EPYC, Intel Xeon).", "HSE06 single point, 4 runs (168 atoms): 422 to 907 s each on 16 vCPUs (AMD EPYC, Intel Xeon)."]}